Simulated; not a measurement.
{"formula": "WPt6Zn", "space_group": "P4/mmm", "property": "relaxed structure and formation energy", "method": {"name": "r²SCAN", "program": "our DFT code", "known_error": "On alloys and other crystals with few anions or none in our tests, it missed measured formation enthalpies by 0.05 eV per atom and volumes by 1.5% on average. Its competing phases and elements may have used any of our builds. Put on one zero, their energies agreed within 0.13 meV per atom in nine of ten, but about one magnetic run in fifty ended in another state."}, "notes": ["A learned potential took the relaxation's first steps, and DFT finished it. No distortion of lower symmetry was looked for, except any that an order of spins or orbitals brings, so the crystal may be unstable against one.", "The values with spin–orbit coupling rest on a further run, with no atom moved and the spins started along c. All the others leave it out. In our tests on six compounds, our DFT code and VASP differed by 0.01 eV per atom on average in the coupling's effect on the formation energy.", "The hull is built from a list of measured and predicted phases of these elements, in the same method. Most of those were relaxed by a learned potential and then loosely by DFT, which in a few left the potential's cell as it was.", "In our tests the cohesive energies of 22 transition metals missed by 0.4 eV per atom on average, and a compound carries its elements' errors in proportion.", "The states at the Fermi level are averaged over about 0.1 eV.", "A label such as Pt1 counts that element's sites, in the structure's order.", "The formation energy is relative to bcc W, fcc Pt and hcp Zn.", "Our list of phases has no other structure of this formula, so none was compared."], "caution": "Some of these results are doubtful; see the notes after them.", "values": {"formation_energy_eV_per_atom": -0.357, "energy_above_hull_meV_per_atom": 0, "cohesive_energy_eV_per_atom": 5.8, "band_gap_eV": 0.0, "states_at_fermi_level_per_eV_per_atom": 0.47, "unenhanced_sommerfeld_coefficient_mJ_per_K2_per_mol_of_atoms": 1.1, "density_g_per_cm3": 19.59, "volume_Å3_per_atom": 15.04, "magnetic_order": "antiferromagnetic", "kind_of_order_is_decided_in_this_method": false, "net_moment_μB_per_formula_unit": 0.0, "formation_energy_with_spin_orbit_eV_per_atom": -0.334, "band_gap_with_spin_orbit_eV": 0.0, "states_at_fermi_level_with_spin_orbit_per_eV_per_atom": 0.49, "dimensions_of_bonding": 3, "is_polar": false, "nearest_neighbours_Å": {"Pt–Pt": 2.74, "W–Pt": 2.74, "Pt–Zn": 2.78}, "neighbours": {"W": "12 Pt (8 at 2.74 and 4 at 2.78 Å) [cuboctahedron]", "Pt1": "8 Pt at 2.74 Å and 4 W at 2.78 Å [cuboctahedron]", "Pt2": "4 Zn at 2.78 Å and 8 Pt at 2.80 Å [cuboctahedron]", "Pt3": "2 W at 2.74 Å, 8 Pt (2 at 2.74, 4 at 2.78 and 2 at 2.80 Å) and 2 Zn at 2.80 Å [cuboctahedron]", "Zn": "12 Pt (4 at 2.78 and 8 at 2.80 Å) [cuboctahedron]"}, "shortest_distances_of_other_pairs_Å": {"W–Zn": 3.89, "W–W": 3.93, "Zn–Zn": 3.93}, "lowest_mixture_of_other_formulas": [{"formula": "WPt9Zn2", "space_group": "P4/mmm", "share_of_atoms": 0.75, "formation_energy_eV_per_atom": -0.37, "structure_is_from": "Alexandria"}, {"formula": "WPt4", "space_group": "I4/m", "share_of_atoms": 0.156, "formation_energy_eV_per_atom": -0.276, "structure_is_by_analogy": true}, {"formula": "WPt2", "space_group": "Immm", "share_of_atoms": 0.094, "formation_energy_eV_per_atom": -0.348, "structure_is_from": "the Materials Project"}], "energy_above_that_mixture_meV_per_atom": -4}, "structure": {"cell": {"a": 3.932, "c": 7.784}, "sites": [["W", "1a", 0, 0, 0], ["Pt", "1c", 0.5, 0.5, 0], ["Pt", "1d", 0.5, 0.5, 0.5], ["Pt", "4i", 0, 0.5, 0.2446], ["Zn", "1b", 0, 0, 0.5]], "relaxed_in": "r²SCAN", "before_relaxation": {"source": "a calculated one from the Open Quantum Materials Database", "space_group": "P4/mmm", "cell": {"a": 3.964, "c": 7.862}, "sites": [["W", "1a", 0, 0, 0], ["Pt", "1c", 0.5, 0.5, 0], ["Pt", "1d", 0.5, 0.5, 0.5], ["Pt", "4i", 0, 0.5, 0.2442], ["Zn", "1b", 0, 0, 0.5]]}}, "notes_on_the_results": {"notes": ["The relaxed crystal is itself among the listed phases, one from OQMD.", "The magnetic order is undecided, since the lowest states are too close to rank with confidence. DFT often gives a metal weak moments that the real one lacks, so this one's may not be real.", "Spin–orbit coupling takes its largest spin moment from 0.18 to 0.03 μB."]}, "run_times": {"relaxation_and_ground_state": ["The learned potential PET-MAD, first guess at the structure, which DFT may not use (8 atoms): 9 s on 4 vCPUs (Intel Xeon).", "Our DFT code, r²SCAN single point, 12 runs: from 8 s (8 atoms, 294 k-points, light settings) to 66 s (16 atoms, 150 k-points, spin-polarised, light settings) on 4 vCPUs (AMD EPYC), summing to 5.4 min.", "Our DFT code, r²SCAN single point, 3 runs (16 atoms, spin-polarised): from 18 s (192 k-points, light settings) to 30 s (150 k-points, light settings) on 16 vCPUs (AMD EPYC), summing to 76 s.", "Our DFT code, r²SCAN relaxation, 3 runs (spin-polarised, 4 steps): from 11 s (8 atoms, 294 k-points) to 38 s (16 atoms, 392 k-points) on 16 vCPUs (AMD EPYC), summing to 73 s.", "Our DFT code, r²SCAN single point with band energies (16 atoms, 392 k-points, bands at 111 k-points, spin-polarised): 47 s on 16 vCPUs (AMD EPYC).", "Our DFT code, r²SCAN single point with density of states (16 atoms, 98 k-points, 784-point k-mesh for the density of states, spin-polarised): 23 s on 16 vCPUs (AMD EPYC).", "Our DFT code, r²SCAN+SOC single point with density of states, 2 runs (16 atoms, 98 k-points, 784-point k-mesh for the density of states): 70 to 93 s each on 16 vCPUs (AMD EPYC).", "Our DFT code, r²SCAN+SOC single point with density of states (16 atoms, 98 k-points, 784-point k-mesh for the density of states): 17 min on 16 vCPUs (AMD EPYC).", "Together these used 6.7 vCPU-hours."]}}